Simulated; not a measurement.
{"formula": "Ca2Cu2O5", "space_group": "Pna2_1", "property": "orbital make-up of the electronic states", "method": {"name": "r²SCAN, with Löwdin's projections of the states", "program": "our DFT code", "known_error": "In our tests on 61 crystals, our DFT code and VASP agreed within 0.05 eV on a centre and 1 point on a share nine times in ten, but another choice of orbitals often changes a share by 10 to 60% of itself, and typically moves a centre by 0.1 eV, or by 0.3 for an early metal's d and 0.7 for a metal's p."}, "notes": ["Our DFT code projects the states on free atoms' orbitals, made orthogonal by Löwdin's method, and our own script averages over energy, so counts and shares are approximate.", "A shell's centre is the mean energy of the middle 80% of its filled states, over all its element's atoms, and its marks are the means around their 10% and 90% points. Its count includes its share of the bonds, so a formally empty shell has one too.", "What a shell has below the lowest energy that is counted, as in the 2s bands of N, O and F, is left out, so its count can be short.", "Energies are from the valence-band top, and states are counted down to −12 eV. A shell may have gaps between its marks, so its centre is a mean and needn't be a level. Weight in a distant band can pull a mark far out, and the centre too.", "The shares of the highest filled and the lowest empty state are means over any states that are degenerate with them. Those within 0.3 eV can differ, since a flatter band nearby can outweigh that state.", "The rest of the states lies in shells that aren't named, such as most elements' outer s, or in no orbital, as between the atoms. Most metals' empty p shells aren't projected on, so their neighbours' counts and shares take in part of that weight.", "The empty d shell of Ca is projected on for the shares, and not for the counts.", "The d shell of Ca is wide enough to take in part of the neighbours' states, so its weight in the filled states can be too high.", "The remaining notes are on the crystal's structure and ground state.", "In our tests on oxides and fluorides of Cu or Ag that is beyond divalent, the gap in r²SCAN was typically 45 to 65% narrower than HSE06's, which may itself be too wide."], "structure": {"cell": {"a": 10.39, "b": 3.522, "c": 12.642}, "sites": [["Ca", "4a", 0.0465, 0.1789, 0], ["Ca", "4a", 0.2044, 0.1748, 0.3339], ["Cu", "4a", 0.0119, 0.356, 0.7167], ["Cu", "4a", 0.2372, 0.1389, 0.6206], ["O", "4a", 0.0584, 0.6747, 0.3476], ["O", "4a", 0.0814, 0.3344, 0.5821], ["O", "4a", 0.1245, 0.3666, 0.1679], ["O", "4a", 0.1671, 0.1567, 0.7556], ["O", "4a", 0.1924, 0.6755, 0.9903]], "relaxed_in": "r²SCAN", "starting_structure": "a calculated one from the Materials Project"}, "values": {"filled_shells": {"Cu 3d": {"electrons_per_atom": 9.0, "centre_eV": -2.86, "lower_mark_eV": -5.0, "upper_mark_eV": -0.8}, "O 2p": {"electrons_per_atom": 5.1, "centre_eV": -2.17, "lower_mark_eV": -4.9, "upper_mark_eV": -0.3}}, "shares_within_0.3_eV_of_the_valence_band_top_percent": {"O 2p": 72, "Cu 3d": 23, "Ca 3d": 3, "the rest": 2}, "shares_within_0.3_eV_of_the_conduction_band_bottom_percent": {"O 2p": 51, "Cu 3d": 39, "Ca 3d": 4, "the rest": 6}, "shares_of_the_highest_filled_state_percent": {"O 2p": 74, "Cu 3d": 23, "Ca 3d": 2, "the rest": 2}, "shares_of_the_lowest_empty_state_percent": {"O 2p": 50, "Cu 3d": 39, "Ca 3d": 4, "the rest": 7}}, "ground_state": {"method": "r²SCAN", "program": "our DFT code", "energy_above_hull_meV_per_atom": 14, "magnetic_order": "none"}, "run_times": {"this_property": ["Our DFT code, r²SCAN single point with density of states, 2 runs (36 atoms, 63 k-points, 480-point k-mesh for the density of states): 2.7 to 2.8 min each on 16 vCPUs (AMD EPYC).", "Of these, the runs added for the analysis of the shells (methods run: r²SCAN) used 43 vCPU-minutes.", "Of these, the runs added for the analysis of the band edges (methods run: r²SCAN) used 44 vCPU-minutes.", "A calculation may also rest on runs that weren't added for it."]}}